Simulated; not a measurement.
{"formula": "Tl3CrSe3", "space_group": "P2_1/m", "property": "orbital make-up of the electronic states", "method": {"name": "r²SCAN+rVV10, with Löwdin's projections of the states", "program": "our DFT code", "known_error": "In our tests on 61 crystals, our DFT code and VASP agreed within 0.05 eV on a centre and 1 point on a share nine times in ten, but another choice of orbitals often changes a share by 10 to 60% of itself, and typically moves a centre by 0.1 eV, or by 0.3 for an early metal's d and 0.7 for a metal's p."}, "notes": ["Our DFT code projects the states on free atoms' orbitals, made orthogonal by Löwdin's method, and our own script averages over energy, so counts and shares are approximate.", "A shell's centre is the mean energy of the middle 80% of its filled states, over all its element's atoms, and its marks are the means around their 10% and 90% points. Its count includes its share of the bonds, so a formally empty shell has one too.", "Energies are from the valence-band top, and states are counted down to −17 eV. A shell may have gaps between its marks, so its centre is a mean and needn't be a level. Weight in a distant band can pull a mark far out, and the centre too.", "The shares of the highest filled and the lowest empty state are means over any states that are degenerate with them. Those within 0.3 eV can differ, since a flatter band nearby can outweigh that state.", "The rest of the states lies in shells that aren't named, such as most elements' outer s, or in no orbital, as between the atoms. Most metals' empty p shells aren't projected on, so their neighbours' counts and shares take in part of that weight.", "These states are calculated without spin–orbit coupling, which would split Se 4p and Tl 6p, and could mix or swap the make-up of the band edges.", "The remaining notes are on the crystal's structure and ground state.", "The ground state's band edges weren't searched for again with spin–orbit coupling, so its gap with that may be too wide. The ground state's two gaps alone don't show whether spin–orbit coupling has inverted the bands.", "r²SCAN+rVV10 can choose the wrong magnetic order, or give one to a crystal that really has none."], "caution": "The crystal's structure or ground state is in some doubt; see the notes after the results.", "structure": {"cell": {"a": 8.392, "b": 3.893, "c": 11.372, "beta": 88.59}, "sites": [["Tl", "2e", 0.1104, 0.25, 0.153], ["Tl", "2e", 0.141, 0.25, 0.6286], ["Tl", "2e", 0.666, 0.25, 0.6167], ["Cr", "2e", 0.6114, 0.25, 0.1137], ["Se", "2e", 0.1818, 0.25, 0.8936], ["Se", "2e", 0.5885, 0.25, 0.8932], ["Se", "2e", 0.5956, 0.25, 0.3415]], "relaxed_in": "r²SCAN+rVV10", "starting_structure": "a calculated one from the Alexandria database"}, "values": {"filled_shells": {"Tl 6s": {"electrons_per_atom": 1.8, "centre_eV": -5.32, "lower_mark_eV": -7.2, "upper_mark_eV": -1.7}, "Tl 6p": {"electrons_per_atom": 1.1, "centre_eV": null, "lower_mark_eV": null, "upper_mark_eV": -1.3}, "Cr 3d": {"electrons_per_atom": 4.7, "centre_eV": -2.45, "lower_mark_eV": -4.6, "upper_mark_eV": -1.2}, "Se 4p": {"electrons_per_atom": 4.6, "centre_eV": -2.85, "lower_mark_eV": -5.7, "upper_mark_eV": -1.0}}, "shares_within_0.3_eV_of_the_valence_band_top_percent": {"Se 4p": 72, "Tl 6s": 14, "Tl 6p": 6, "Cr 3d": 5, "the rest": 3}, "shares_within_0.3_eV_of_the_conduction_band_bottom_percent": {"Tl 6p": 68, "Cr 3d": 8, "Se 4p": 7, "Tl 6s": 5, "the rest": 11}, "shares_of_the_highest_filled_state_percent": {"Se 4p": 75, "Tl 6s": 14, "Tl 6p": 5, "Cr 3d": 3, "the rest": 2}, "shares_of_the_lowest_empty_state_percent": {"Tl 6p": 79, "Tl 6s": 6, "Se 4p": 4, "Cr 3d": 1, "the rest": 10}}, "ground_state": {"method": "r²SCAN+rVV10", "program": "our DFT code", "energy_above_hull_meV_per_atom": 18, "magnetic_order": "antiferromagnetic"}, "notes_on_the_results": {"notes": ["Part of Tl 6p lies far down, among the s bands, which pull its lower mark down to −13.1 eV, and can pull its centre too, which comes out at −4.58 eV, so neither is given as a value.", "The remaining notes are on the crystal's structure and ground state.", "Calculated moments can open a gap as narrow as this crystal's in one that is really a metal, as r²SCAN's do in TaSe₂, though a real gap may also be wider."]}, "run_times": {"this_property": ["Our DFT code, r²SCAN+rVV10 single point with density of states (28 atoms, 72 k-points, 280-point k-mesh for the density of states, spin-polarised): 7.5 min on 16 vCPUs (Intel Xeon)."]}}